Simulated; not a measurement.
{"formula": "Ba2Ta2O7", "space_group": "C2/m", "property": "dielectric response", "method": {"name": "r²SCAN perturbation theory, at 0 K", "program": "dft", "known_error": "In our tests against measurements, in r²SCAN, electronic permittivities under 5, in transition metals' compounds, were typically 10% off (4 crystals), and static ones under 20 were 4% off (85, mostly measured at room temperature)."}, "notes": ["The indices and the reflectance, at normal incidence, hold well below the gap and above the vibrations, and the polarisability is by Clausius and Mossotti's relation. A single permittivity is a mean over directions, and the single index and the reflectance follow from the mean electronic permittivity. The principal indices are listed lowest first, and the birefringence is their spread.", "Tensors have x along a and y in the plane of a and b, and a Born tensor is that of the atom at its site's listed position, with a row for each direction of the field. An element's sites are numbered in the structure's order.", "The listed frequencies are harmonic, at Γ and transverse, with each degenerate set given once. Stability away from Γ wasn't calculated.", "The values leave out spin–orbit coupling.", "The remaining notes are on the crystal's structure and ground state.", "In a wide-gap oxide of Ti, V, Nb, Ta, Mo or W, the gap in r²SCAN is typically 0 to 15% below the measured edge of absorption, by our tests."], "structure": {"cell": {"a": 7.961, "b": 10.555, "c": 5.474, "beta": 101.68}, "sites": [["Ba", "4g", 0, 0.304, 0], ["Ta", "4i", 0.2229, 0, 0.4143], ["O", "2c", 0, 0, 0.5], ["O", "4i", 0.3858, 0, 0.7038], ["O", "8j", 0.2396, 0.1428, 0.2298]], "relaxed_in": "r²SCAN", "starting_structure": "a calculated one from the Alexandria database"}, "values": {"static_permittivity": 7.31, "electronic_permittivity": 2.99, "ionic_permittivity": 4.32, "refractive_index": 1.73, "principal_refractive_indices": [1.718, 1.725, 1.743], "birefringence": 0.024, "reflectance_below_the_gap": 0.071, "electronic_polarisability_Å3_per_formula_unit": 21.4, "static_permittivity_tensor": [[7.7, 0, -0.37], [0, 6.9, 0], [-0.37, 0, 7.33]], "electronic_permittivity_tensor": [[3.02, 0, 0.04], [0, 2.97, 0], [0.04, 0, 2.97]], "born_charges_e": [{"site": "Ba", "mean": 2.81, "tensor": [[2.79, 0, 0.1], [0, 2.91, 0], [0.06, 0, 2.73]]}, {"site": "Ta", "mean": 4.07, "tensor": [[4.48, 0, -0.04], [0, 3.78, 0], [-0.01, 0, 3.95]]}, {"site": "O1", "mean": -2.1, "tensor": [[-4.77, 0, 1.04], [0, -0.64, 0], [1.04, 0, -0.88]]}, {"site": "O2", "mean": -1.97, "tensor": [[-1.77, 0, -1.09], [0, -1.29, 0], [-1.05, 0, -2.86]]}, {"site": "O3", "mean": -1.93, "tensor": [[-1.56, -0.14, 0.26], [-0.1, -2.54, 1.21], [0.24, 1.25, -1.69]]}], "infrared_active_frequencies_cm-1": [89, 96, 107, 126, 139, 177, 254, 274, 304, 324, 393, 725, 725, 738, 924], "permittivity_that_each_adds": [0.3, 0.52, 0.41, 1.01, 0.04, 0.33, 0.27, 0.21, 0.12, 0.2, 0.0, 0.29, 0.33, 0.27, 0.02], "other_optical_frequencies_cm-1": [55, 80, 80, 122, 132, 171, 188, 229, 266, 311, 325, 349, 737, 742, 872], "highest_polar_longitudinal_frequency_cm-1": 939}, "ground_state": {"method": "r²SCAN", "program": "dft", "energy_above_hull_meV_per_atom": 145, "magnetic_order": "none"}, "notes_on_the_results": {"notes": ["Of the 4.32 that the ions add to the mean permittivity, 1.01 comes from the vibration at 126 cm⁻¹ (kinetic energy 51% Ba, 30% O and 19% Ta), 0.52 from that at 96 cm⁻¹ (45% O, 40% Ba and 16% Ta) and 0.41 from that at 107 cm⁻¹ (60% Ba and 37% Ta). The lowest vibration that adds 0.1 or more is at 89 cm⁻¹ (80% O and 12% Ba), and adds 0.30. The polar vibrations' mean frequency, weighted by what each adds and taken over inverse squares, is 141 cm⁻¹.", "The lowest optical vibration's kinetic energy is 68% Ba and 24% Ta, and the highest one's 100% O.", "The structure's symmetry forbids piezoelectricity.", "The remaining notes are on the crystal's structure and ground state.", "Another structure of this formula, one from the Materials Project in space group Cmcm, lies 132 meV per atom below the crystal."]}, "run_times": {"this_property": ["r²SCAN DFPT Γ-point phonons, permittivity and Born charges with their ground state (11 atoms, 48 k-points, further k-points of its own for the field's response): 33 s on 16 vCPUs (Intel Xeon)."]}}